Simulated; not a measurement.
{"material": "Pm-3m ScRh₃(100) on Pnnm NiSb₂(010)", "family": "joints between two conductors", "design": {"substrate": "NiSb2", "film": "ScRh3", "fit": 1}, "method": "One abrupt interface between two stoichiometric slabs in vacuum, at 0 K, with the film strained to the substrate. Indices are on the axes of each space group's standard setting. Each crystal was relaxed beforehand in r²SCAN+rVV10 in VASP. The learned potential PET-MAD ranked its faces and endings, and with D3 chose the arrangement, and but for magnetic metals and some other magnets set the film's thinning and inner displacements and each slab's far face, which DFT holds as they are. r²SCAN+rVV10 in our DFT code (PAW, 480 eV, dipole correction) relaxed up to 6 Å on each side of the interface, and the same atoms of each slab alone, for up to three pairs of endings. The values are those of the pair with the highest work of separation less the cost of its two cuts, which is the potential's less what the bare slabs gain in DFT.", "check_against_measurements": {"summary": "The works were compared with published values for 30 pairs. The 6 pairs of solid elements, whose values rest on estimated surface energies, were 0.27 J/m² off (root mean square), but the 24 of a metal on a carbide, nitride or boride, mostly measured as liquid drops and then raised by 28% (the median by which the solid metals' calculated surface energies exceed their liquids' measured surface tensions), were 1.3 J/m² too high on average, and their differences hardly beat predicting none (1.15 against 1.26 J/m²). The work functions of 41 faces, nearly all of elements, were 0.31 eV off, and 0.11 eV too low on average. Works between other compounds, and the distance, are unchecked. About a fifth of the library was added after this comparison: most of its magnets, ordered alloys and semimetals, every crystal of over 24 atoms, and those with Pr, Nd or a noble gas.", "properties": {"work of separation": {"bar": "missed, with an error in a change of 1.18 J/m², against a bar of 0.45 and 1.44 for predicting no change", "least_change_taken_as_resolved": "1.45 J/m²"}, "contact potential": {"bar": "missed, with an error in a change of 0.41 eV, against a bar of 0.30 and 0.82 for predicting no change", "least_change_taken_as_resolved": "0.45 eV"}}}, "warnings": ["Nothing tests how far the two crystals would react in time, or whether this interface could be grown. Other faces, endings or oxygen contents can give very different values."], "caution": "Some of these results are doubtful; see the notes after them.", "substrate": {"formula": "NiSb2", "space_group": "Pnnm", "lattice_lengths_A": [5.172, 6.294, 3.848], "face": "(010)", "cells_in_the_ending": 1, "outer_planes_before_relaxing": "Sb, Ni at 0.9 Å, Sb at 1.8 Å", "on_the_relaxed_bare_face": "each element's outermost atom lies at a depth of 0.0 Å for Sb and 1.1 Å for Ni", "bare_work_function_eV": 4.71}, "film": {"formula": "ScRh3", "space_group": "Pm-3m", "lattice_lengths_A": [3.891, 3.891, 3.891], "face": "(100)", "cells_in_the_ending": 1, "outer_planes_before_relaxing": "Rh₂, ScRh at 1.9 Å", "on_the_relaxed_bare_face": "each element's outermost atom lies at a depth of 0.0 Å for Rh and 1.9 Å for Sc", "note": "The lattice lengths are the unstrained crystal's, and the bare levels the strained film's.", "bare_work_function_eV": 4.93}, "fit": "4 cells of ScRh₃(100) on 3 of NiSb₂(010), with [010] along [001], in 59.7 Å² and 84 atoms; the film is strained by −0.3% and −1.1% in the plane and +0.9% along its normal", "values": {"work_of_separation_J_per_m2": 3.2, "shortest_distance_across_A": 2.52, "contact_potential_eV": 0.22}, "standard_errors": {}, "definitions": {"work_of_separation_J_per_m2": "The energy to part the interface into two relaxed slabs, with the film still strained.", "shortest_distance_across_A": "The shortest distance between an atom of the substrate and one of the film.", "contact_potential_eV": "The film's work function less the substrate's, on the bare faces that join."}, "search": ["the learned potential PET-MAD, with D3's dispersion, relaxed 32 placings of 2 pairs of endings, and has a work of separation of 3.31 J/m² for this one", "NiSb₂ ends, before relaxing and in one cell of its face, in Sb, Ni at 0.9 Å, Sb at 1.8 Å", "ScRh₃ ends, before relaxing and in one cell of its face, in Rh₂, ScRh at 1.9 Å"], "other_endings": ["in the same DFT with ScRh₃ ending in ScRh, Rh₂ at 1.9 Å, which ranks 0.48 J/m² behind: contact potential −0.24 eV and work of separation 2.72 J/m², with a bare work function of 4.47 eV for ScRh₃ and Rh–Sb nearest across (its joined cell's furthest atom, of Sb, moved 1.00 Å)"], "bonding": "shortest distance across 2.52 Å (Rh–Sb, the film's atom first); contacts within 1.17 times their covalent radii and 0.7 Å of both atoms' shortest: Rh–Sb 25.1 per nm² at 2.52–2.71 Å, Rh–Ni 15.1 per nm² at 2.68–3.03 Å", "structure": {"cell_A": [[3.848, 0.0, 0.0], [0.0, 15.516, 0.0], [0.0, 0.0, 35.84]], "symbols": "Sb Ni Sb Sb Ni Sb Sb Ni Sb Sb Ni Sb Sb Ni Sb Sb Ni Sb Sb Ni Sb Sb Ni Sb Sb Ni Sb Sb Ni Sb Sb Ni Sb Sb Ni Sb Sc Rh Rh Rh Sc Rh Rh Rh Sc Rh Rh Rh Sc Rh Rh Rh Sc Rh Rh Rh Sc Rh Rh Rh Sc Rh Rh Rh Sc Rh Rh Rh Sc Rh Rh Rh Sc Rh Rh Rh Sc Rh Rh Rh Sc Rh Rh Rh", "substrate_atoms": 36, "positions_from_the_learned_potential_A": [[3.85, 3.72, 6.6], [1.92, 2.54, 7.71], [3.85, 0.97, 8.23], [1.92, 3.74, 9.83], [3.85, 0.01, 10.68], [1.92, 1.45, 11.55], [3.85, 4.16, 13.0], [1.92, 2.7, 13.78], [3.85, 1.31, 14.57], [1.92, 3.77, 16.18], [0.0, 0.07, 16.67], [1.92, 1.04, 17.87], [3.85, 8.89, 6.6], [1.92, 7.71, 7.71], [3.85, 6.14, 8.23], [1.92, 8.91, 9.83], [3.85, 5.18, 10.68], [1.92, 6.62, 11.55], [3.85, 9.28, 13.04], [1.92, 7.8, 13.74], [3.85, 6.54, 14.69], [1.93, 9.04, 17.31], [0.0, 2.84, 17.61], [0.0, 6.34, 17.65], [3.85, 14.06, 6.6], [1.92, 12.88, 7.71], [3.85, 11.31, 8.23], [1.92, 14.09, 9.83], [3.85, 10.35, 10.68], [1.92, 11.79, 11.55], [0.0, 14.32, 12.89], [1.93, 12.84, 13.79], [0.0, 11.45, 14.92], [1.93, 14.3, 15.72], [3.85, 10.81, 17.43], [1.92, 12.51, 17.84], [1.93, 12.53, 29.24], [0.0, 10.59, 29.21], [1.92, 10.59, 27.31], [3.85, 12.53, 27.31], [1.92, 12.53, 25.35], [3.85, 10.59, 25.37], [1.92, 10.55, 23.39], [3.85, 12.5, 23.41], [1.92, 12.5, 21.54], [3.85, 10.53, 21.4], [1.92, 10.54, 19.49], [3.85, 12.54, 19.58], [1.93, 8.65, 29.24], [0.0, 6.71, 29.21], [1.92, 6.71, 27.31], [3.85, 8.65, 27.31], [1.92, 8.65, 25.35], [3.85, 6.71, 25.37], [1.92, 6.74, 23.4], [3.85, 8.64, 23.37], [1.92, 8.6, 21.37], [0.0, 6.74, 21.34], [1.92, 6.7, 19.33], [0.0, 8.65, 19.16], [1.93, 4.77, 29.24], [0.0, 2.83, 29.21], [1.92, 2.83, 27.31], [3.85, 4.77, 27.31], [1.92, 4.77, 25.35], [3.85, 2.83, 25.37], [1.92, 2.86, 23.42], [3.85, 4.8, 23.4], [1.93, 4.85, 21.47], [3.85, 2.85, 21.5], [1.93, 2.96, 19.54], [0.0, 4.65, 19.53], [1.93, 0.89, 29.24], [0.0, 14.47, 29.21], [1.92, 14.47, 27.31], [3.85, 0.89, 27.31], [1.92, 0.9, 25.35], [3.85, 14.47, 25.37], [1.92, 14.47, 23.4], [3.85, 0.89, 23.43], [1.92, 0.95, 21.53], [3.85, 14.47, 21.46], [1.92, 14.48, 19.57], [3.85, 0.91, 19.59]], "relaxed_positions_A": [[3.85, 3.72, 6.6], [1.92, 2.54, 7.71], [3.85, 0.97, 8.23], [1.92, 3.74, 9.83], [3.85, 0.01, 10.68], [1.92, 1.45, 11.55], [3.85, 4.16, 12.98], [1.92, 2.71, 13.75], [3.85, 1.37, 14.63], [1.92, 3.79, 16.1], [-0.0, 0.08, 16.7], [1.92, 1.06, 17.91], [3.85, 8.89, 6.6], [1.92, 7.71, 7.71], [3.85, 6.14, 8.23], [1.92, 8.91, 9.83], [3.85, 5.18, 10.68], [1.92, 6.62, 11.55], [3.85, 9.26, 13.02], [1.92, 7.79, 13.75], [3.85, 6.52, 14.75], [1.92, 9.13, 17.3], [-0.0, 2.8, 17.55], [-0.0, 6.39, 17.74], [3.85, 14.06, 6.6], [1.92, 12.88, 7.71], [3.85, 11.31, 8.23], [1.92, 14.09, 9.83], [3.85, 10.35, 10.68], [1.92, 11.79, 11.55], [-0.0, 14.37, 12.9], [1.92, 12.87, 13.78], [-0.0, 11.46, 14.89], [1.92, 14.34, 15.71], [3.85, 10.85, 17.42], [1.92, 12.53, 17.86], [1.93, 12.52, 29.26], [0.0, 10.58, 29.23], [1.92, 10.58, 27.33], [3.85, 12.52, 27.33], [1.92, 12.52, 25.37], [3.85, 10.58, 25.39], [1.92, 10.54, 23.41], [3.85, 12.5, 23.43], [1.92, 12.5, 21.56], [3.85, 10.54, 21.43], [1.92, 10.54, 19.54], [3.85, 12.51, 19.6], [1.93, 8.64, 29.26], [0.0, 6.7, 29.23], [1.92, 6.7, 27.33], [3.85, 8.64, 27.33], [1.92, 8.64, 25.37], [3.85, 6.7, 25.39], [1.92, 6.73, 23.42], [3.85, 8.64, 23.39], [1.92, 8.59, 21.39], [-0.0, 6.72, 21.41], [1.92, 6.65, 19.46], [-0.0, 8.64, 19.15], [1.93, 4.76, 29.26], [0.0, 2.82, 29.23], [1.92, 2.82, 27.33], [3.85, 4.76, 27.33], [1.92, 4.76, 25.37], [3.85, 2.82, 25.39], [1.92, 2.84, 23.45], [3.85, 4.78, 23.44], [1.92, 4.83, 21.51], [3.85, 2.84, 21.54], [1.92, 2.97, 19.56], [-0.0, 4.61, 19.52], [1.93, 0.88, 29.26], [0.0, 14.46, 29.23], [1.92, 14.46, 27.33], [3.85, 0.88, 27.33], [1.92, 0.88, 25.37], [3.85, 14.46, 25.39], [1.92, 14.45, 23.43], [3.85, 0.87, 23.45], [1.92, 0.94, 21.54], [3.85, 14.46, 21.48], [1.92, 14.48, 19.57], [3.85, 0.9, 19.62]], "largest_force_eV_per_A": 0.035}, "notes_on_the_results": {"warnings": ["The joined cell has rearranged, moving an atom of Ni in NiSb₂ by 2.4 Å, and another search could end elsewhere.", "The crystals have begun to react or mix, and the values include that. These atoms have lost at least half of their shortest bonds to their own crystal, and are bonded to the other: 1 Sb of NiSb₂ (from Sb to Rh) and 1 Sb of NiSb₂ (from Ni to Rh)."]}, "run_times": ["structure search with the learned potential PET-MAD and D3 (84 atoms): 214 s on 16 vCPUs (AMD EPYC).", "r²SCAN+rVV10 relaxation of a slab in our DFT code, 5 runs (36 to 84 atoms): 61 to 285 s each on 16 vCPUs (AMD EPYC).", "r²SCAN+rVV10 single point of a slab in our DFT code, 5 runs (36 to 84 atoms): 34 to 172 s each on 16 vCPUs (AMD EPYC, Intel Xeon)."]}